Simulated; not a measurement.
{"formula": "Ca2Zn3", "space_group": "Immm", "property": "plasma frequency and Fermi velocity", "method": {"name": "r²SCAN", "program": "The DFT code and BoltzTraP2 26.3.1", "known_error": "In our tests on 28 metals, its plasma frequencies missed the measured ones by 13% in the median and were mostly too high, most of all in the magnets Fe and FeSn, at 1.7 and 2.6 times the measured."}, "notes": ["BoltzTraP2 interpolated the bands from 2155 irreducible k-points. The sums over the Fermi surface are at 300 K, without spin–orbit coupling. The plasma frequency is Drude's, unscreened. All electrons are taken to have one mean free path λ, which isn't calculated. Correlations that make electrons heavier are left out."], "values": {"plasma_frequency_eV": 4.88, "rms_fermi_velocity_1e5_m_per_s": 6.2, "resistivity_times_mean_free_path_1e-16_ohm_m2": 13.8, "lowest_plasma_frequency_eV": 4.11, "highest_plasma_frequency_eV": 5.6, "resistivity_times_mean_free_path_along_best_axis_1e-16_ohm_m2": 10.9, "resistivity_times_mean_free_path_along_worst_axis_1e-16_ohm_m2": 17.6}, "structure": {"cell": {"a": 4.436, "b": 5.35, "c": 9.431}, "sites": [["Ca", "4i", 0, 0, 0.3074], ["Zn", "2b", 0, 0.5, 0.5], ["Zn", "4g", 0, 0.2519, 0]], "relaxed_in": "r²SCAN", "starting_structure": "a calculated one from the Alexandria database"}, "ground_state": {"method": "r²SCAN", "program": "dft", "energy_above_hull_meV_per_atom": 4, "magnetic_order": "none"}, "notes_on_the_results": {"notes": ["The plasma frequency is 5.60 eV along a, 4.81 along b and 4.11 along c, with a root mean square of 4.88. On their own k-mesh, these sums have 0.53 states per eV and atom at the Fermi level.", "The resistivity times λ is 10.9 × 10⁻¹⁶ Ω m² along a, 14.4 along b and 17.6 along c, with a harmonic mean of 13.8."]}, "run_times": {"this_property": ["r²SCAN single point with band energies, 5 runs (5 atoms, 432 k-points): from 15 s (bands at 132 k-points) to 22 s (bands at 308 k-points) on 4 vCPUs (AMD EPYC), summing to 90 s.", "r²SCAN single point with band energies, 2 runs (5 atoms, 432 k-points): 9 s (bands at 795 k-points) and 22 s (bands at 2,155 k-points) on 16 vCPUs (AMD EPYC).", "BoltzTraP2, band interpolation and Boltzmann transport, 4 runs (5 atoms, 4 bands): from 9 s (132 irreducible k-points) to 33 s (2,155 irreducible k-points) on 4 vCPUs (AMD EPYC), summing to 62 s.", "Together these used 18 vCPU-minutes."]}}